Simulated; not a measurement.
{"formula": "C12H11ClN2O", "space_group": "P2_1", "property": "refractive index and optical absorption", "method": {"name": "r²SCAN+rVV10 by independent particles, moved to HSE06's gap, without excitons, local fields, phonons or spin–orbit coupling", "program": "dft", "known_error": "In our tests on three crystals of molecules or rare-gas atoms the refractive index was 6 to 9% too high, partly because their relaxed cells are denser than the measured ones."}, "notes": ["Local fields, which are strong in a molecule or a molecular ion, would lower the index most along its bonds, and can halve the birefringence, though they hardly changed a carbonate's.", "The onsets rest on HSE06's gap, which is too narrow in such crystals, and leave out excitons, which lower a real edge and so take back much of that error, or reverse it. In our two tests, that gap lay 0.3 and 0.4 eV above the measured edge of absorption.", "Coordinates of k are in the reciprocal axes of the conventional cell.", "The remaining notes are on the crystal's structure and ground state.", "In a crystal of molecules, the gap in r²SCAN+rVV10 was typically 35 to 45% narrower than by G₀W₀ in our tests."], "caution": "The crystal's structure or ground state is in some doubt; see the notes after the results.", "structure": {"cell": {"a": 6.887, "b": 6.885, "c": 11.138, "beta": 97.41}, "sites": [["C", "2a", 0.0323, -0.001, 0.1711], ["C", "2a", 0.0094, 0.7007, 0.8521], ["C", "2a", 0.065, 0.3401, 0.3977], ["C", "2a", 0.1472, 0.3495, 0.1813], ["C", "2a", 0.1107, 0.373, 0.5212], ["C", "2a", 0.197, 0.3825, 0.3161], ["C", "2a", 0.2305, 0.9308, 0.2238], ["C", "2a", 0.1915, 0.7519, 0.9059], ["C", "2a", 0.2901, 0.4546, 0.5661], ["C", "2a", 0.3776, 0.4611, 0.3645], ["C", "2a", 0.3381, 0.6062, 0.9347], ["C", "2a", 0.424, 0.5, 0.4873], ["H", "2a", 0.0063, 0.3339, 0.5821], ["H", "2a", 0.0766, 0.7794, 0.6365], ["H", "2a", 0.1008, 0.4879, 0.138], ["H", "2a", 0.2277, 0.7751, 0.2394], ["H", "2a", 0.2801, 0.305, 0.1444], ["H", "2a", 0.2314, 0.9013, 0.9279], ["H", "2a", 0.279, 1.0036, 0.3094], ["H", "2a", 0.3377, 0.9632, 0.1621], ["H", "2a", 0.3275, 0.4807, 0.6623], ["H", "2a", 0.3739, 0.3101, 0.9367], ["H", "2a", 0.4351, 1.064, 0.4811], ["O", "2a", 0.4886, 0.1317, 0.0189], ["N", "2a", 0.1001, 0.3638, 0.8568], ["N", "2a", 0.2778, 0.4207, 0.9057], ["Cl", "2a", 0.4466, 1.0125, 0.7298]], "relaxed_in": "r²SCAN+rVV10", "starting_structure": "a measured one from the Crystallography Open Database"}, "values": {"refractive_index_at_long_wavelengths": 1.78, "electronic_permittivity": 3.18, "refractive_index_at_589_nm": 1.83, "refractive_index_at_589_nm_by_polarisation": {"along b": 1.73, "at 14° from c": 1.78, "at 21° from a": 1.97}, "birefringence_at_long_wavelengths": 0.215, "birefringence_at_589_nm": 0.235, "abbe_number": 23, "onset_of_direct_absorption_at_1_per_μm_eV": 4.22, "onset_above_band_gap_eV": 0.01, "onset_of_direct_absorption_at_10_per_μm_eV": 4.26, "direct_absorption_at_589_nm_per_μm": 0, "efficiency_of_an_ideal_solar_cell_0.5_μm_thick_by_direct_absorption_percent": 0.0}, "ground_state": {"method": "r²SCAN+rVV10", "program": "dft", "energy_above_hull_meV_per_atom": 252, "magnetic_order": "none"}, "notes_on_the_results": {"notes": ["Every transition is moved up by 0.87 eV, which makes the least direct gap 4.22 eV, as in HSE06. That is also its band gap, to within 0.02 eV.", "The transition across r²SCAN+rVV10's least direct gap, at the zone-boundary point k = (0.5, 0, −0.5), is forbidden or nearly so: its Kane energy 2|p|²/m is under 0.01 eV. The first transition at that point whose mean Kane energy is 1 eV or more lies 1.22 eV higher. But absorption is strong just above that gap, so the transition across the least direct gap doesn't describe the edge.", "Some polarisation reaches 1 per μm at 4.22 eV, and at 4.32 eV all of them do, a spread of 0.10 eV. The first polarisation lies along b and the last at 8° from c, 90° apart.", "Up to 11 eV, the mean ε₂, smoothed by 0.1 eV, has peaks of 1.9 at 4.4 eV, 8.7 at 5.9 eV and 1.2 at 7.4 eV.", "The remaining notes are on the crystal's structure and ground state.", "The crystal's relaxation moved far from the starting structure.", "Its volume ends 8% smaller than in the measured structure from which it began. The calculation leaves out thermal and zero-point expansion."]}, "run_times": {"this_property": ["HSE06 single point with band energies (54 atoms, 12 k-points, bands at 7 k-points): 39 s on 16 vCPUs (AMD EPYC).", "r²SCAN+rVV10 single point with independent-particle optics (54 atoms, 36 k-points, 18-point k-mesh for the optics, 211 bands, k·p interpolation between the k-points): 42 s on 16 vCPUs (AMD EPYC).", "r²SCAN+rVV10 single point with independent-particle optics (54 atoms, 36 k-points, 1 k-point for the optics, 75 empty bands): 57 s on 16 vCPUs (AMD EPYC).", "Together these used 37 vCPU-minutes."]}}